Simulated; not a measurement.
{"formula": "Sc2GaB2", "space_group": "Cmmm", "property": "relaxed structure and formation energy", "method": {"name": "r²SCAN", "program": "dft", "known_error": "On alloys and other crystals with few anions or none in our tests, it missed measured formation enthalpies by 0.05 eV per atom and volumes by 1.5% on average. Its competing phases and elements may have used any of our builds. Put on one zero, their energies agreed within 0.13 meV per atom in nine of ten, but about one magnetic run in fifty ended in another state."}, "notes": ["A learned potential took the relaxation's first steps, and DFT finished it. No distortion of lower symmetry was looked for, except any that an order of spins or orbitals brings, so the crystal may be unstable against one.", "The hull is built from a list of measured and predicted phases of these elements, in the same method. Most of those were relaxed by a learned potential and then loosely by DFT, which in a few left the potential's cell as it was.", "In our tests the cohesive energies of 22 transition metals missed by 0.4 eV per atom on average, and a compound carries its elements' errors in proportion.", "The states at the Fermi level are averaged over about 0.1 eV.", "Our list of phases has no other structure of this formula, so none was compared."], "structure": {"cell": {"a": 3.161, "b": 11.664, "c": 3.604}, "sites": [["Sc", "4i", 0, 0.1379, 0], ["Ga", "2c", 0.5, 0, 0.5], ["B", "4j", 0, 0.2834, 0.5]], "relaxed_in": "r²SCAN", "before_relaxation": {"source": "a calculated one from the Open Quantum Materials Database", "space_group": "Cmmm", "cell": {"a": 3.162, "b": 11.719, "c": 3.606}, "sites": [["Sc", "4i", 0, 0.1385, 0], ["Ga", "2c", 0.5, 0, 0.5], ["B", "4j", 0, 0.2829, 0.5]]}}, "values": {"formation_energy_eV_per_atom": -0.73, "energy_above_hull_meV_per_atom": 85, "cohesive_energy_eV_per_atom": 5.39, "band_gap_eV": 0.0, "states_at_fermi_level_per_eV_per_atom": 0.28, "unenhanced_sommerfeld_coefficient_mJ_per_K2_per_mol_of_atoms": 0.66, "density_g_per_cm3": 4.53, "volume_Å3_per_atom": 13.29, "magnetic_order": "none", "dimensions_of_bonding": 3, "is_polar": false, "nearest_neighbours_Å": {"B–B": 1.76, "Sc–B": 2.48, "Ga–B": 2.53}, "neighbours": {"Sc": "6 B (2 at 2.48 and 4 at 2.57 Å), 4 Ga at 2.89 Å and 7 Sc (5 at 3.06 to 3.22 and 2 at 3.60 Å)", "Ga": "2 B at 2.53 Å (180° apart), 8 Sc at 2.89 Å and 2 Ga at 3.16 Å", "B": "2 B at 1.76 Å (127° apart), 6 Sc (2 at 2.48 and 4 at 2.57 Å) and 1 Ga at 2.53 Å"}, "lowest_mixture_of_other_formulas": [{"formula": "ScB2", "space_group": "P6/mmm", "share_of_atoms": 0.6, "formation_energy_eV_per_atom": -0.903, "structure_is_from": "the Materials Project"}, {"formula": "ScGa", "space_group": "Cmcm", "share_of_atoms": 0.4, "formation_energy_eV_per_atom": -0.683, "structure_is_from": "the Materials Project"}], "energy_above_that_mixture_meV_per_atom": 85}, "notes_on_the_results": {"notes": ["The formation energy is relative to hcp Sc (ferromagnetic in r²SCAN, unlike the real metal; the moments lower that metal by about 40 meV per Sc atom), α-Ga and α-rhombohedral B.", "No lower state came from starting with parallel spins."]}, "run_times": {"relaxation_and_ground_state": ["The learned potential PET-MAD, first guess at the structure, which DFT may not use (5 atoms): 12 s on 4 vCPUs (Intel Xeon).", "r²SCAN single point, 5 runs (5 atoms): from 5 s (450 k-points, light settings) to 10 s (1,512 k-points) on 4 vCPUs (AMD EPYC), summing to 37 s.", "r²SCAN relaxation (5 atoms, 576 k-points, 6 steps): 13 s on 4 vCPUs (AMD EPYC).", "r²SCAN relaxation (5 atoms, 1,512 k-points, 4 steps): 8 s on 16 vCPUs (Intel Xeon).", "r²SCAN single point with band energies (5 atoms, 756 k-points, bands at 550 k-points): 11 s on 4 vCPUs (AMD EPYC).", "Together these used 7.0 vCPU-minutes."]}}